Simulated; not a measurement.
{"material": "amorphous Ta₀.₆Al₀.₄O₂.₁ on GaN", "family": "amorphous insulators on GaN and silicon carbide", "design": {"channel": "GaN", "host": "Ta", "guest": "Al", "share": 0.4, "nitrogen": 0}, "what": "one periodic stack of amorphous Ta₀.₆Al₀.₄O₂.₁ and GaN(0001), with two interfaces", "formula": "Al14Ga120Ta22H18N120O85", "method": "Quenched from the melt with the learned potential PET-MAD, and partly relaxed in r²SCAN with the channel's inner planes held. The barriers use this stack's line-up, HSE06 edges for the channel, and dielectric-dependent PBE0 edges for the vibrating glass. The channel is two mirrored halves, whose backs are capped with hydrogen and face each other across a gap.", "check_against_measurements": {"summary": "Barriers for holes were compared with 18 photoemission values from three groups, mostly of simple oxides on GaN. A change of insulator within one group's values was 0.63 eV off, against 1.03 eV for predicting no change, but among the metal oxides alone it was hardly better than predicting no change. Barriers for electrons failed the same check (1.6 eV off, no better than no change), and oxynitrides, the interface's own dipole and the other properties are unchecked.", "properties": {"barrier for holes": {"bar": "missed, with an error in a change of 0.63 eV, where 0.5 was allowed and predicting no change gives 1.03", "least_change_taken_as_resolved": "0.65 eV"}}, "failed": {"barrier for electrons": "an error in a change of 1.63 eV, against a bar of 0.50 and 1.60 for predicting no change"}}, "known_limit": "Against 12 measured cases on GaN and SiC, ten of this method's conduction edges were within about 0.8 eV, as often high as low. MgO's was about 3 eV too low, and that of an oxide of Al and Ti 1.5 eV too high. So a change in the barrier for electrons between insulators was no better than predicting none.", "caveats": ["By our own rule, a cell is partly crystallised if its cations' strongest Bragg peak is over half a perfect crystal's. Glassy ones have 0.15 to 0.4 of it, and some lie between.", "The hybrid's gaps of these glasses can miss those of real films by about 2 eV either way. Silica's is 9.9 eV against a measured 8.9 (Afanas'ev and Stesmans, 2000), and MgO's barriers on GaN are 2.3 eV for holes and 0.1 for electrons, against a measured 1.2 and 2.8 (Supardan and colleagues, 2019)."], "against_photoemission": "This very pair wasn't compared. In the check's Ta₂O₅ on GaN, the insulator's conduction edge over the channel's valence edge is 0.78 eV above one group's measured value, and the barrier for holes is 0.44 eV above one group's measured value. This design may miss by another amount.", "quench_ps": 13.8, "partly_crystallised": false, "strongest_bragg_peak_of_the_cations": 0.226, "barriers_ev": {"electrons": 2.325, "holes": 0.888}, "r2scan_gap_at_one_k_point_ev": 1.753, "largest_force_left_ev_angstrom": 0.365, "structure_from_learned_potential": {"lattice_angstrom": [[9.567, 5.524, 0.0], [-9.567, 5.524, 0.0], [0.0, 0.0, 49.252]], "sites_fractional": [["Ga", 0.9971, 0.5055, 0.5705], ["Ga", 0.1693, 0.8439, 0.5706], ["Ga", 0.0013, 0.0032, 0.5713], ["Ga", 0.1635, 0.3393, 0.5684], ["Ga", 0.3338, 0.675, 0.5695], ["Ga", 0.3314, 0.1712, 0.5692], ["Ga", 0.4997, 0.5011, 0.5712], ["Ga", 0.663, 0.8335, 0.568], ["Ga", 0.5007, 0.0047, 0.5686], ["Ga", 0.6667, 0.3403, 0.5707], ["Ga", 0.839, 0.6753, 0.5686], ["Ga", 0.8281, 0.1623, 0.5713], ["N", 0.163, 0.6713, 0.5573], ["N", 0.3355, 0.0074, 0.5559], ["N", 0.163, 0.1723, 0.5565], ["N", 0.3338, 0.5061, 0.5573], ["N", 0.4977, 0.8366, 0.5552], ["N", 0.5004, 0.3361, 0.5569], ["N", 0.6658, 0.6653, 0.5571], ["N", 0.8344, 0.0003, 0.5566], ["N", 0.6681, 0.1742, 0.5575], ["N", 0.8333, 0.5041, 0.5567], ["N", 0.0042, 0.8406, 0.5559], ["N", 0.994, 0.3357, 0.5581], ["Ga", 0.1659, 0.6676, 0.5174], ["Ga", 0.3335, 0.0007, 0.5169], ["Ga", 0.1655, 0.1665, 0.5171], ["Ga", 0.3341, 0.5012, 0.5173], ["Ga", 0.4994, 0.8335, 0.5164], ["Ga", 0.5003, 0.3336, 0.5173], ["Ga", 0.6662, 0.6658, 0.5172], ["Ga", 0.8344, 0.0003, 0.5173], ["Ga", 0.6671, 0.168, 0.5175], ["Ga", 0.8334, 0.5003, 0.5171], ["Ga", 0.0012, 0.8349, 0.5169], ["Ga", 0.9985, 0.3333, 0.5175], ["N", 0.0, 0.5, 0.5039], ["N", 0.1667, 0.8333, 0.5039], ["N", 0.0, 0.0, 0.5039], ["N", 0.1667, 0.3333, 0.5039], ["N", 0.3333, 0.6667, 0.5039], ["N", 0.3333, 0.1667, 0.5039], ["N", 0.5, 0.5, 0.5039], ["N", 0.6667, 0.8333, 0.5039], ["N", 0.5, 0.0, 0.5039], ["N", 0.6667, 0.3333, 0.5039], ["N", 0.8333, 0.6667, 0.5039], ["N", 0.8333, 0.1667, 0.5039], ["Ga", 0.0, 0.5, 0.4642], ["Ga", 0.1667, 0.8333, 0.4642], ["Ga", 0.0, 0.0, 0.4642], ["Ga", 0.1667, 0.3333, 0.4642], ["Ga", 0.3333, 0.6667, 0.4642], ["Ga", 0.3333, 0.1667, 0.4642], ["Ga", 0.5, 0.5, 0.4642], ["Ga", 0.6667, 0.8333, 0.4642], ["Ga", 0.5, 0.0, 0.4642], ["Ga", 0.6667, 0.3333, 0.4642], ["Ga", 0.8333, 0.6667, 0.4642], ["Ga", 0.8333, 0.1667, 0.4642], ["N", 0.1667, 0.6667, 0.4512], ["N", 0.3333, 1.0, 0.4512], ["N", 0.1667, 0.1667, 0.4512], ["N", 0.3333, 0.5, 0.4512], ["N", 0.5, 0.8333, 0.4512], ["N", 0.5, 0.3333, 0.4512], ["N", 0.6667, 0.6667, 0.4512], ["N", 0.8333, 1.0, 0.4512], ["N", 0.6667, 0.1667, 0.4512], ["N", 0.8333, 0.5, 0.4512], ["N", 0.0, 0.8333, 0.4512], ["N", 1.0, 0.3333, 0.4512], ["Ga", 0.1667, 0.6667, 0.4115], ["Ga", 0.3333, 1.0, 0.4115], ["Ga", 0.1667, 0.1667, 0.4115], ["Ga", 0.3333, 0.5, 0.4115], ["Ga", 0.5, 0.8333, 0.4115], ["Ga", 0.5, 0.3333, 0.4115], ["Ga", 0.6667, 0.6667, 0.4115], ["Ga", 0.8333, 1.0, 0.4115], ["Ga", 0.6667, 0.1667, 0.4115], ["Ga", 0.8333, 0.5, 0.4115], ["Ga", 0.0, 0.8333, 0.4115], ["Ga", 1.0, 0.3333, 0.4115], ["N", 0.0, 0.5, 0.3985], ["N", 0.1667, 0.8333, 0.3985], ["N", 0.0, 0.0, 0.3985], ["N", 0.1667, 0.3333, 0.3985], ["N", 0.3333, 0.6667, 0.3985], ["N", 0.3333, 0.1667, 0.3985], ["N", 0.5, 0.5, 0.3985], ["N", 0.6667, 0.8333, 0.3985], ["N", 0.5, 0.0, 0.3985], ["N", 0.6667, 0.3333, 0.3985], ["N", 0.8333, 0.6667, 0.3985], ["N", 0.8333, 0.1667, 0.3985], ["Ga", 0.0, 0.5, 0.3587], ["Ga", 0.1667, 0.8333, 0.3587], ["Ga", 0.0, 0.0, 0.3587], ["Ga", 0.1667, 0.3333, 0.3587], ["Ga", 0.3333, 0.6667, 0.3587], ["Ga", 0.3333, 0.1667, 0.3587], ["Ga", 0.5, 0.5, 0.3587], ["Ga", 0.6667, 0.8333, 0.3587], ["Ga", 0.5, 0.0, 0.3587], ["Ga", 0.6667, 0.3333, 0.3587], ["Ga", 0.8333, 0.6667, 0.3587], ["Ga", 0.8333, 0.1667, 0.3587], ["N", 0.1667, 0.6667, 0.3457], ["N", 0.3333, 1.0, 0.3457], ["N", 0.1667, 0.1667, 0.3457], ["N", 0.3333, 0.5, 0.3457], ["N", 0.5, 0.8333, 0.3457], ["N", 0.5, 0.3333, 0.3457], ["N", 0.6667, 0.6667, 0.3457], ["N", 0.8333, 1.0, 0.3457], ["N", 0.6667, 0.1667, 0.3457], ["N", 0.8333, 0.5, 0.3457], ["N", 0.0, 0.8333, 0.3457], ["N", 1.0, 0.3333, 0.3457], ["H", 0.3333, 1.0, 0.325], ["H", 0.1667, 0.1667, 0.325], ["H", 0.3333, 0.5, 0.325], ["H", 0.5, 0.8333, 0.325], ["H", 0.6667, 0.6667, 0.325], ["H", 0.6667, 0.1667, 0.325], ["H", 0.8333, 0.5, 0.325], ["H", 0.0, 0.8333, 0.325], ["H", 1.0, 0.3333, 0.325], ["Ga", 0.002, 0.4914, 0.9995], ["Ga", 0.1704, 0.8384, 0.9969], ["Ga", 0.9999, 0.9952, 0.0013], ["Ga", 0.1629, 0.3206, 0.9966], ["Ga", 0.3306, 0.6596, 0.0057], ["Ga", 0.338, 0.1663, 0.0005], ["Ga", 0.4978, 0.4955, 0.9978], ["Ga", 0.6701, 0.8309, 0.0066], ["Ga", 0.5021, 0.0034, 0.0029], ["Ga", 0.676, 0.3332, 0.0015], ["Ga", 0.8364, 0.6626, 0.9991], ["Ga", 0.833, 0.1624, 0.0017], ["N", 0.1666, 0.6668, 0.0113], ["N", 0.3328, 0.9985, 0.0139], ["N", 0.1687, 0.1613, 0.0131], ["N", 0.3283, 0.492, 0.0126], ["N", 0.4998, 0.83, 0.0123], ["N", 0.5066, 0.3351, 0.0129], ["N", 0.6661, 0.6616, 0.0122], ["N", 0.8328, 0.9967, 0.015], ["N", 0.6705, 0.1656, 0.0153], ["N", 0.8411, 0.5005, 0.0134], ["N", 0.0005, 0.8281, 0.0125], ["N", 0.0044, 0.3268, 0.0134], ["Ga", 0.1644, 0.6671, 0.0524], ["Ga", 0.3318, 0.9999, 0.0529], ["Ga", 0.1674, 0.1667, 0.0525], ["Ga", 0.3321, 0.4963, 0.0527], ["Ga", 0.4998, 0.834, 0.0541], ["Ga", 0.5009, 0.3333, 0.0524], ["Ga", 0.6666, 0.6635, 0.0529], ["Ga", 0.8351, 0.0016, 0.0542], ["Ga", 0.668, 0.1677, 0.0538], ["Ga", 0.8345, 0.5, 0.0527], ["Ga", 0.0003, 0.8324, 0.0521], ["Ga", 0.0017, 0.3328, 0.0525], ["N", 0.0, 0.5, 0.0657], ["N", 0.1667, 0.8333, 0.0657], ["N", 0.0, 0.0, 0.0657], ["N", 0.1667, 0.3333, 0.0657], ["N", 0.3333, 0.6667, 0.0657], ["N", 0.3333, 0.1667, 0.0657], ["N", 0.5, 0.5, 0.0657], ["N", 0.6667, 0.8333, 0.0657], ["N", 0.5, 0.0, 0.0657], ["N", 0.6667, 0.3333, 0.0657], ["N", 0.8333, 0.6667, 0.0657], ["N", 0.8333, 0.1667, 0.0657], ["Ga", 0.0, 0.5, 0.1055], ["Ga", 0.1667, 0.8333, 0.1055], ["Ga", 0.0, 0.0, 0.1055], ["Ga", 0.1667, 0.3333, 0.1055], ["Ga", 0.3333, 0.6667, 0.1055], ["Ga", 0.3333, 0.1667, 0.1055], ["Ga", 0.5, 0.5, 0.1055], ["Ga", 0.6667, 0.8333, 0.1055], ["Ga", 0.5, 0.0, 0.1055], ["Ga", 0.6667, 0.3333, 0.1055], ["Ga", 0.8333, 0.6667, 0.1055], ["Ga", 0.8333, 0.1667, 0.1055], ["N", 0.1667, 0.6667, 0.1185], ["N", 0.3333, 1.0, 0.1185], ["N", 0.1667, 0.1667, 0.1185], ["N", 0.3333, 0.5, 0.1185], ["N", 0.5, 0.8333, 0.1185], ["N", 0.5, 0.3333, 0.1185], ["N", 0.6667, 0.6667, 0.1185], ["N", 0.8333, 1.0, 0.1185], ["N", 0.6667, 0.1667, 0.1185], ["N", 0.8333, 0.5, 0.1185], ["N", 0.0, 0.8333, 0.1185], ["N", 1.0, 0.3333, 0.1185], ["Ga", 0.1667, 0.6667, 0.1582], ["Ga", 0.3333, 1.0, 0.1582], ["Ga", 0.1667, 0.1667, 0.1582], ["Ga", 0.3333, 0.5, 0.1582], ["Ga", 0.5, 0.8333, 0.1582], ["Ga", 0.5, 0.3333, 0.1582], ["Ga", 0.6667, 0.6667, 0.1582], ["Ga", 0.8333, 1.0, 0.1582], ["Ga", 0.6667, 0.1667, 0.1582], ["Ga", 0.8333, 0.5, 0.1582], ["Ga", 0.0, 0.8333, 0.1582], ["Ga", 1.0, 0.3333, 0.1582], ["N", 0.0, 0.5, 0.1712], ["N", 0.1667, 0.8333, 0.1712], ["N", 0.0, 0.0, 0.1712], ["N", 0.1667, 0.3333, 0.1712], ["N", 0.3333, 0.6667, 0.1712], ["N", 0.3333, 0.1667, 0.1712], ["N", 0.5, 0.5, 0.1712], ["N", 0.6667, 0.8333, 0.1712], ["N", 0.5, 0.0, 0.1712], ["N", 0.6667, 0.3333, 0.1712], ["N", 0.8333, 0.6667, 0.1712], ["N", 0.8333, 0.1667, 0.1712], ["Ga", 0.0, 0.5, 0.2109], ["Ga", 0.1667, 0.8333, 0.2109], ["Ga", 0.0, 0.0, 0.2109], ["Ga", 0.1667, 0.3333, 0.2109], ["Ga", 0.3333, 0.6667, 0.2109], ["Ga", 0.3333, 0.1667, 0.2109], ["Ga", 0.5, 0.5, 0.2109], ["Ga", 0.6667, 0.8333, 0.2109], ["Ga", 0.5, 0.0, 0.2109], ["Ga", 0.6667, 0.3333, 0.2109], ["Ga", 0.8333, 0.6667, 0.2109], ["Ga", 0.8333, 0.1667, 0.2109], ["N", 0.1667, 0.6667, 0.2239], ["N", 0.3333, 1.0, 0.2239], ["N", 0.1667, 0.1667, 0.2239], ["N", 0.3333, 0.5, 0.2239], ["N", 0.5, 0.8333, 0.2239], ["N", 0.5, 0.3333, 0.2239], ["N", 0.6667, 0.6667, 0.2239], ["N", 0.8333, 1.0, 0.2239], ["N", 0.6667, 0.1667, 0.2239], ["N", 0.8333, 0.5, 0.2239], ["N", 0.0, 0.8333, 0.2239], ["N", 1.0, 0.3333, 0.2239], ["H", 0.3333, 1.0, 0.2446], ["H", 0.1667, 0.1667, 0.2446], ["H", 0.3333, 0.5, 0.2446], ["H", 0.5, 0.8333, 0.2446], ["H", 0.6667, 0.6667, 0.2446], ["H", 0.6667, 0.1667, 0.2446], ["H", 0.8333, 0.5, 0.2446], ["H", 0.0, 0.8333, 0.2446], ["H", 1.0, 0.3333, 0.2446], ["O", 0.6897, 0.3881, 0.6083], ["O", 0.3209, 0.3045, 0.9107], ["O", 0.0996, 0.0966, 0.8079], ["Ta", 0.1579, 0.5311, 0.6322], ["O", 0.7069, 0.3293, 0.9643], ["O", 0.6445, 0.5721, 0.7879], ["O", 0.791, 0.6637, 0.6496], ["Ta", 0.5244, 0.183, 0.9444], ["O", 0.1623, 0.3667, 0.6075], ["Ta", 0.3512, 0.8669, 0.6299], ["O", 0.2115, 0.8939, 0.6067], ["O", 0.9503, 0.9808, 0.9661], ["Al", 0.7055, 0.7128, 0.8081], ["Al", 0.1841, 0.0272, 0.6287], ["O", 0.7825, 0.6264, 0.9009], ["O", 0.6296, 0.8245, 0.809], ["O", 0.8004, 0.9064, 0.6463], ["Al", 0.3414, 0.3373, 0.9457], ["O", 0.0013, 0.6643, 0.6921], ["Ta", 0.1316, 0.763, 0.8682], ["O", 0.2988, 0.1797, 0.6055], ["O", 0.9921, 0.462, 0.7148], ["O", 0.713, 0.2713, 0.7085], ["Al", 0.8687, 0.9479, 0.7227], ["O", 0.8645, 0.4487, 0.9194], ["Ta", 0.5255, 0.2013, 0.8335], ["O", 0.0058, 0.4465, 0.9637], ["O", 0.461, 0.4904, 0.9624], ["O", 0.4771, 0.0012, 0.699], ["O", 0.3974, 0.0491, 0.9183], ["O", 0.5995, 0.2949, 0.7837], ["Ta", 0.5583, 0.0331, 0.8935], ["O", 0.4857, 0.0815, 0.8635], ["Al", 0.7214, 0.6986, 0.6792], ["O", 0.7673, 0.0212, 0.7126], ["O", 0.6718, 0.1717, 0.9214], ["O", 0.3496, 0.096, 0.7459], ["O", 0.061, 0.4523, 0.6629], ["O", 0.3164, 0.5063, 0.6484], ["O", 0.9879, 0.509, 0.6108], ["O", 0.225, 0.1913, 0.65], ["O", 0.9884, 0.2504, 0.9206], ["O", 0.8562, 0.9633, 0.9125], ["O", 0.1695, 0.2726, 0.9605], ["O", 0.6895, 0.3697, 0.8442], ["Ta", 0.8814, 0.3041, 0.9403], ["Ta", 0.6814, 0.0003, 0.7954], ["Al", 0.7769, 0.9271, 0.8802], ["O", 0.05, 0.8897, 0.6512], ["O", 0.5658, 0.0103, 0.7661], ["O", 0.3658, 0.5424, 0.8999], ["Ta", 0.7392, 0.5413, 0.8638], ["O", 0.2855, 0.6551, 0.6962], ["Al", 0.3908, 0.6001, 0.6824], ["O", 0.5719, 0.3676, 0.9278], ["O", 0.1886, 0.8674, 0.9613], ["O", 0.0967, 0.9092, 0.7659], ["O", 0.1337, 0.0387, 0.9231], ["O", 0.7129, 0.0447, 0.8776], ["O", 0.0424, 0.0578, 0.7348], ["O", 0.3587, 0.4435, 0.6992], ["Al", 0.0291, 0.8329, 0.6848], ["Ta", 0.4237, 0.6784, 0.8743], ["O", 0.7136, 0.1079, 0.6595], ["O", 0.9134, 0.9729, 0.8565], ["Ta", 0.0029, 0.0844, 0.9344], ["O", 0.3761, 0.2034, 0.9629], ["O", 0.8075, 0.8696, 0.7548], ["O", 0.8008, 0.115, 0.607], ["O", 0.6355, 0.8177, 0.6041], ["Al", 0.8981, 0.8351, 0.6299], ["O", 0.1957, 0.7024, 0.6489], ["Ta", 0.094, 0.0622, 0.8441], ["O", 0.6183, 0.7704, 0.8745], ["Ta", 0.4732, 0.114, 0.7725], ["O", 0.3818, 0.5284, 0.85], ["O", 0.8307, 0.1534, 0.9649], ["O", 0.4681, 0.4585, 0.6077], ["O", 0.302, 0.686, 0.6062], ["O", 0.145, 0.8033, 0.9041], ["O", 0.4557, 0.8457, 0.8996], ["Al", 0.648, 0.46, 0.7657], ["O", 0.5007, 0.3902, 0.7439], ["O", 0.2682, 0.7151, 0.8609], ["O", 0.8669, 0.0813, 0.7886], ["O", 0.4289, 0.2233, 0.6919], ["O", 0.6762, 0.5304, 0.6962], ["Ta", 0.3595, 0.3783, 0.8755], ["O", 0.4012, 0.255, 0.8454], ["Ta", 0.8253, 0.5219, 0.63], ["Ta", 0.4895, 0.3961, 0.707], ["O", 0.5026, 0.9861, 0.6054], ["O", 0.5116, 0.0454, 0.9675], ["O", 0.8767, 0.6933, 0.6054], ["O", 0.6433, 0.1069, 0.8191], ["O", 0.3863, 0.0661, 0.8057], ["O", 0.1852, 0.9521, 0.703], ["Ta", 0.6693, 0.0945, 0.6952], ["O", 0.1715, 0.2292, 0.8633], ["O", 0.7201, 0.6546, 0.841], ["O", 0.8736, 0.8295, 0.698], ["O", 0.9512, 0.6188, 0.8618], ["O", 0.016, 0.9837, 0.6081], ["Ta", 0.8356, 0.4721, 0.7078], ["O", 0.8862, 0.8286, 0.8046], ["O", 0.1563, 0.9289, 0.8518], ["O", 0.4966, 0.8622, 0.6485], ["O", 0.3272, 0.0025, 0.6513], ["O", 0.7866, 0.4979, 0.7426], ["O", 0.5542, 0.4489, 0.8777], ["Al", 0.2137, 0.9369, 0.9292], ["Ta", 0.6843, 0.9626, 0.6299], ["Ta", 0.3021, 0.3439, 0.6271], ["O", 0.8111, 0.4439, 0.6635], ["Al", 0.3537, 0.0437, 0.6864], ["O", 0.5691, 0.6979, 0.6822], ["Ta", 0.9661, 0.9593, 0.7779], ["Al", 0.1704, 0.0074, 0.7363], ["O", 0.8131, 0.6325, 0.9625], ["Ta", 0.7529, 0.5183, 0.9318], ["Al", 0.1125, 0.5828, 0.6904]]}, "structure_after_r2scan": {"lattice_angstrom": [[9.567, 5.524, 0.0], [-9.567, 5.524, 0.0], [0.0, 0.0, 49.252]], "sites_fractional": [["Ga", 0.9972, 0.501, 0.5705], ["Ga", 0.1679, 0.8368, 0.5702], ["Ga", 1.0, 0.9964, 0.5715], ["Ga", 0.1631, 0.3328, 0.5683], ["Ga", 0.3323, 0.6681, 0.569], ["Ga", 0.3313, 0.1652, 0.569], ["Ga", 0.4976, 0.4947, 0.5712], ["Ga", 0.6629, 0.8296, 0.5683], ["Ga", 0.4992, 0.999, 0.5687], ["Ga", 0.666, 0.3351, 0.5706], ["Ga", 0.8372, 0.6697, 0.5688], ["Ga", 0.8274, 0.158, 0.5717], ["N", 0.1628, 0.6659, 0.557], ["N", 0.3341, 0.0014, 0.5559], ["N", 0.1625, 0.1663, 0.5567], ["N", 0.3327, 0.5001, 0.5572], ["N", 0.4972, 0.8313, 0.5554], ["N", 0.4999, 0.3311, 0.5568], ["N", 0.6643, 0.6607, 0.5573], ["N", 0.8342, 0.9969, 0.5569], ["N", 0.6671, 0.1688, 0.5576], ["N", 0.833, 0.4997, 0.5569], ["N", 0.0025, 0.8344, 0.556], ["N", 0.994, 0.3312, 0.5583], ["Ga", 0.1658, 0.6669, 0.5173], ["Ga", 0.3334, 0.0001, 0.5169], ["Ga", 0.1654, 0.1658, 0.5172], ["Ga", 0.334, 0.5005, 0.5172], ["Ga", 0.4995, 0.8331, 0.5165], ["Ga", 0.5003, 0.333, 0.5173], ["Ga", 0.6661, 0.6653, 0.5174], ["Ga", 0.8344, 1.0, 0.5175], ["Ga", 0.667, 0.1673, 0.5176], ["Ga", 0.8334, 0.4999, 0.5172], ["Ga", 0.0009, 0.8341, 0.517], ["Ga", 0.9984, 0.3328, 0.5176], ["N", 0.0, 0.5, 0.5039], ["N", 0.1667, 0.8333, 0.5039], ["N", 0.0, 0.0, 0.5039], ["N", 0.1667, 0.3333, 0.5039], ["N", 0.3333, 0.6667, 0.5039], ["N", 0.3333, 0.1667, 0.5039], ["N", 0.5, 0.5, 0.5039], ["N", 0.6667, 0.8333, 0.5039], ["N", 0.5, 0.0, 0.5039], ["N", 0.6667, 0.3333, 0.5039], ["N", 0.8333, 0.6667, 0.5039], ["N", 0.8333, 0.1667, 0.5039], ["Ga", 0.0, 0.5, 0.4642], ["Ga", 0.1667, 0.8333, 0.4642], ["Ga", 0.0, 0.0, 0.4642], ["Ga", 0.1667, 0.3333, 0.4642], ["Ga", 0.3333, 0.6667, 0.4642], ["Ga", 0.3333, 0.1667, 0.4642], ["Ga", 0.5, 0.5, 0.4642], ["Ga", 0.6667, 0.8333, 0.4642], ["Ga", 0.5, 0.0, 0.4642], ["Ga", 0.6667, 0.3333, 0.4642], ["Ga", 0.8333, 0.6667, 0.4642], ["Ga", 0.8333, 0.1667, 0.4642], ["N", 0.1667, 0.6667, 0.4512], ["N", 0.3333, 1.0, 0.4512], ["N", 0.1667, 0.1667, 0.4512], ["N", 0.3333, 0.5, 0.4512], ["N", 0.5, 0.8333, 0.4512], ["N", 0.5, 0.3333, 0.4512], ["N", 0.6667, 0.6667, 0.4512], ["N", 0.8333, 1.0, 0.4512], ["N", 0.6667, 0.1667, 0.4512], ["N", 0.8333, 0.5, 0.4512], ["N", 0.0, 0.8333, 0.4512], ["N", 1.0, 0.3333, 0.4512], ["Ga", 0.1667, 0.6667, 0.4115], ["Ga", 0.3333, 1.0, 0.4115], ["Ga", 0.1667, 0.1667, 0.4115], ["Ga", 0.3333, 0.5, 0.4115], ["Ga", 0.5, 0.8333, 0.4115], ["Ga", 0.5, 0.3333, 0.4115], ["Ga", 0.6667, 0.6667, 0.4115], ["Ga", 0.8333, 1.0, 0.4115], ["Ga", 0.6667, 0.1667, 0.4115], ["Ga", 0.8333, 0.5, 0.4115], ["Ga", 0.0, 0.8333, 0.4115], ["Ga", 1.0, 0.3333, 0.4115], ["N", 0.0, 0.5, 0.3985], ["N", 0.1667, 0.8333, 0.3985], ["N", 0.0, 0.0, 0.3985], ["N", 0.1667, 0.3333, 0.3985], ["N", 0.3333, 0.6667, 0.3985], ["N", 0.3333, 0.1667, 0.3985], ["N", 0.5, 0.5, 0.3985], ["N", 0.6667, 0.8333, 0.3985], ["N", 0.5, 0.0, 0.3985], ["N", 0.6667, 0.3333, 0.3985], ["N", 0.8333, 0.6667, 0.3985], ["N", 0.8333, 0.1667, 0.3985], ["Ga", 0.0, 0.5, 0.3587], ["Ga", 0.1667, 0.8333, 0.3587], ["Ga", 0.0, 0.0, 0.3587], ["Ga", 0.1667, 0.3333, 0.3587], ["Ga", 0.3333, 0.6667, 0.3587], ["Ga", 0.3333, 0.1667, 0.3587], ["Ga", 0.5, 0.5, 0.3587], ["Ga", 0.6667, 0.8333, 0.3587], ["Ga", 0.5, 0.0, 0.3587], ["Ga", 0.6667, 0.3333, 0.3587], ["Ga", 0.8333, 0.6667, 0.3587], ["Ga", 0.8333, 0.1667, 0.3587], ["N", 0.1667, 0.6667, 0.3457], ["N", 0.3333, 1.0, 0.3457], ["N", 0.1667, 0.1667, 0.3457], ["N", 0.3333, 0.5, 0.3457], ["N", 0.5, 0.8333, 0.3457], ["N", 0.5, 0.3333, 0.3457], ["N", 0.6667, 0.6667, 0.3457], ["N", 0.8333, 1.0, 0.3457], ["N", 0.6667, 0.1667, 0.3457], ["N", 0.8333, 0.5, 0.3457], ["N", 0.0, 0.8333, 0.3457], ["N", 1.0, 0.3333, 0.3457], ["H", 0.3333, 1.0, 0.325], ["H", 0.1667, 0.1667, 0.325], ["H", 0.3333, 0.5, 0.325], ["H", 0.5, 0.8333, 0.325], ["H", 0.6667, 0.6667, 0.325], ["H", 0.6667, 0.1667, 0.325], ["H", 0.8333, 0.5, 0.325], ["H", 0.0, 0.8333, 0.325], ["H", 1.0, 0.3333, 0.325], ["Ga", 0.0011, 0.4949, 0.999], ["Ga", 0.1701, 0.8431, 0.9957], ["Ga", 0.9991, 0.9974, 0.0007], ["Ga", 0.1636, 0.3249, 0.9963], ["Ga", 0.3312, 0.6623, 0.0046], ["Ga", 0.3365, 0.169, 0.9993], ["Ga", 0.4975, 0.4976, 0.9976], ["Ga", 0.6707, 0.8336, 0.0056], ["Ga", 0.5015, 0.0071, 0.0016], ["Ga", 0.6748, 0.335, 0.0008], ["Ga", 0.8351, 0.6649, 0.9988], ["Ga", 0.8334, 0.165, 0.0003], ["N", 0.1671, 0.6706, 0.0106], ["N", 0.3327, 0.0018, 0.0134], ["N", 0.1681, 0.1643, 0.0126], ["N", 0.3283, 0.4948, 0.0126], ["N", 0.5002, 0.8335, 0.0117], ["N", 0.5057, 0.3363, 0.0127], ["N", 0.6655, 0.6639, 0.0123], ["N", 0.8325, 0.0001, 0.0146], ["N", 0.6709, 0.1675, 0.0145], ["N", 0.8397, 0.5024, 0.0132], ["N", 0.0, 0.8305, 0.0122], ["N", 0.0037, 0.3299, 0.0128], ["Ga", 0.1645, 0.6677, 0.052], ["Ga", 0.3318, 0.0004, 0.0524], ["Ga", 0.1674, 0.167, 0.0521], ["Ga", 0.3319, 0.4968, 0.0525], ["Ga", 0.4999, 0.8346, 0.0536], ["Ga", 0.5007, 0.3333, 0.0521], ["Ga", 0.6665, 0.664, 0.0527], ["Ga", 0.8349, 0.002, 0.0538], ["Ga", 0.668, 0.1678, 0.0532], ["Ga", 0.8342, 0.5002, 0.0524], ["Ga", 0.0003, 0.8327, 0.0518], ["Ga", 0.0014, 0.3329, 0.0521], ["N", 0.0, 0.5, 0.0657], ["N", 0.1667, 0.8333, 0.0657], ["N", 0.0, 0.0, 0.0657], ["N", 0.1667, 0.3333, 0.0657], ["N", 0.3333, 0.6667, 0.0657], ["N", 0.3333, 0.1667, 0.0657], ["N", 0.5, 0.5, 0.0657], ["N", 0.6667, 0.8333, 0.0657], ["N", 0.5, 0.0, 0.0657], ["N", 0.6667, 0.3333, 0.0657], ["N", 0.8333, 0.6667, 0.0657], ["N", 0.8333, 0.1667, 0.0657], ["Ga", 0.0, 0.5, 0.1055], ["Ga", 0.1667, 0.8333, 0.1055], ["Ga", 0.0, 0.0, 0.1055], ["Ga", 0.1667, 0.3333, 0.1055], ["Ga", 0.3333, 0.6667, 0.1055], ["Ga", 0.3333, 0.1667, 0.1055], ["Ga", 0.5, 0.5, 0.1055], ["Ga", 0.6667, 0.8333, 0.1055], ["Ga", 0.5, 0.0, 0.1055], ["Ga", 0.6667, 0.3333, 0.1055], ["Ga", 0.8333, 0.6667, 0.1055], ["Ga", 0.8333, 0.1667, 0.1055], ["N", 0.1667, 0.6667, 0.1185], ["N", 0.3333, 1.0, 0.1185], ["N", 0.1667, 0.1667, 0.1185], ["N", 0.3333, 0.5, 0.1185], ["N", 0.5, 0.8333, 0.1185], ["N", 0.5, 0.3333, 0.1185], ["N", 0.6667, 0.6667, 0.1185], ["N", 0.8333, 1.0, 0.1185], ["N", 0.6667, 0.1667, 0.1185], ["N", 0.8333, 0.5, 0.1185], ["N", 0.0, 0.8333, 0.1185], ["N", 1.0, 0.3333, 0.1185], ["Ga", 0.1667, 0.6667, 0.1582], ["Ga", 0.3333, 1.0, 0.1582], ["Ga", 0.1667, 0.1667, 0.1582], ["Ga", 0.3333, 0.5, 0.1582], ["Ga", 0.5, 0.8333, 0.1582], ["Ga", 0.5, 0.3333, 0.1582], ["Ga", 0.6667, 0.6667, 0.1582], ["Ga", 0.8333, 1.0, 0.1582], ["Ga", 0.6667, 0.1667, 0.1582], ["Ga", 0.8333, 0.5, 0.1582], ["Ga", 0.0, 0.8333, 0.1582], ["Ga", 1.0, 0.3333, 0.1582], ["N", 0.0, 0.5, 0.1712], ["N", 0.1667, 0.8333, 0.1712], ["N", 0.0, 0.0, 0.1712], ["N", 0.1667, 0.3333, 0.1712], ["N", 0.3333, 0.6667, 0.1712], ["N", 0.3333, 0.1667, 0.1712], ["N", 0.5, 0.5, 0.1712], ["N", 0.6667, 0.8333, 0.1712], ["N", 0.5, 0.0, 0.1712], ["N", 0.6667, 0.3333, 0.1712], ["N", 0.8333, 0.6667, 0.1712], ["N", 0.8333, 0.1667, 0.1712], ["Ga", 0.0, 0.5, 0.2109], ["Ga", 0.1667, 0.8333, 0.2109], ["Ga", 0.0, 0.0, 0.2109], ["Ga", 0.1667, 0.3333, 0.2109], ["Ga", 0.3333, 0.6667, 0.2109], ["Ga", 0.3333, 0.1667, 0.2109], ["Ga", 0.5, 0.5, 0.2109], ["Ga", 0.6667, 0.8333, 0.2109], ["Ga", 0.5, 0.0, 0.2109], ["Ga", 0.6667, 0.3333, 0.2109], ["Ga", 0.8333, 0.6667, 0.2109], ["Ga", 0.8333, 0.1667, 0.2109], ["N", 0.1667, 0.6667, 0.2239], ["N", 0.3333, 1.0, 0.2239], ["N", 0.1667, 0.1667, 0.2239], ["N", 0.3333, 0.5, 0.2239], ["N", 0.5, 0.8333, 0.2239], ["N", 0.5, 0.3333, 0.2239], ["N", 0.6667, 0.6667, 0.2239], ["N", 0.8333, 1.0, 0.2239], ["N", 0.6667, 0.1667, 0.2239], ["N", 0.8333, 0.5, 0.2239], ["N", 0.0, 0.8333, 0.2239], ["N", 1.0, 0.3333, 0.2239], ["H", 0.3333, 1.0, 0.2446], ["H", 0.1667, 0.1667, 0.2446], ["H", 0.3333, 0.5, 0.2446], ["H", 0.5, 0.8333, 0.2446], ["H", 0.6667, 0.6667, 0.2446], ["H", 0.6667, 0.1667, 0.2446], ["H", 0.8333, 0.5, 0.2446], ["H", 0.0, 0.8333, 0.2446], ["H", 1.0, 0.3333, 0.2446], ["O", 0.6899, 0.3757, 0.6084], ["O", 0.322, 0.3305, 0.9082], ["O", 0.1023, 0.1185, 0.8059], ["Ta", 0.1557, 0.5082, 0.6319], ["O", 0.703, 0.3315, 0.9637], ["O", 0.686, 0.605, 0.785], ["O", 0.783, 0.6478, 0.6508], ["Ta", 0.5195, 0.19, 0.9433], ["O", 0.1614, 0.3488, 0.6077], ["Ta", 0.3491, 0.8461, 0.6294], ["O", 0.2036, 0.8703, 0.6068], ["O", 0.9453, 0.9855, 0.966], ["Al", 0.728, 0.743, 0.8057], ["Al", 0.1768, 0.0034, 0.6285], ["O", 0.77, 0.6394, 0.9004], ["O", 0.6463, 0.8484, 0.8025], ["O", 0.8055, 0.907, 0.6469], ["Al", 0.3403, 0.3512, 0.944], ["O", 0.0066, 0.6476, 0.6919], ["Ta", 0.1206, 0.7569, 0.8688], ["O", 0.2973, 0.1605, 0.6056], ["O", 0.9855, 0.4285, 0.7116], ["O", 0.6924, 0.2613, 0.7114], ["Al", 0.8627, 0.9318, 0.7221], ["O", 0.8573, 0.4613, 0.9187], ["Ta", 0.5591, 0.2396, 0.8259], ["O", 0.9992, 0.4557, 0.963], ["O", 0.462, 0.4977, 0.9624], ["O", 0.4692, 0.9803, 0.699], ["O", 0.3918, 0.0687, 0.9163], ["O", 0.6493, 0.325, 0.7872], ["Ta", 0.5613, 0.0602, 0.8889], ["O", 0.5109, 0.1264, 0.8586], ["Al", 0.7099, 0.6657, 0.6815], ["O", 0.7569, 0.002, 0.7129], ["O", 0.6681, 0.1856, 0.9196], ["O", 0.3606, 0.1295, 0.7366], ["O", 0.0507, 0.427, 0.6613], ["O", 0.3086, 0.4748, 0.6505], ["O", 0.9893, 0.5005, 0.6109], ["O", 0.2116, 0.1634, 0.6495], ["O", 0.9828, 0.2644, 0.9194], ["O", 0.8492, 0.9749, 0.9131], ["O", 0.1684, 0.2856, 0.9597], ["O", 0.7131, 0.4032, 0.8403], ["Ta", 0.8751, 0.3165, 0.9393], ["Ta", 0.6931, 0.0245, 0.7895], ["Al", 0.763, 0.9245, 0.8813], ["O", 0.0409, 0.8659, 0.6511], ["O", 0.5909, 0.0618, 0.7602], ["O", 0.3586, 0.6061, 0.9155], ["Ta", 0.7347, 0.5578, 0.8623], ["O", 0.2773, 0.6091, 0.6986], ["Al", 0.3857, 0.5595, 0.6847], ["O", 0.565, 0.3763, 0.9281], ["O", 0.186, 0.885, 0.9605], ["O", 0.1203, 0.9418, 0.7653], ["O", 0.1311, 0.0619, 0.9238], ["O", 0.7095, 0.0497, 0.8761], ["O", 0.0393, 0.0558, 0.7316], ["O", 0.3758, 0.411, 0.7032], ["Al", 0.0228, 0.8127, 0.6848], ["Ta", 0.4048, 0.6808, 0.8835], ["O", 0.7068, 0.0986, 0.662], ["O", 0.8964, 0.9612, 0.8573], ["Ta", 0.9932, 0.0974, 0.9351], ["O", 0.3715, 0.2116, 0.962], ["O", 0.8191, 0.8709, 0.7558], ["O", 0.7993, 0.1144, 0.6078], ["O", 0.6454, 0.8178, 0.6046], ["Al", 0.8893, 0.8212, 0.6306], ["O", 0.2025, 0.6778, 0.651], ["Ta", 0.0624, 0.0218, 0.8388], ["O", 0.6016, 0.7668, 0.8802], ["Ta", 0.5044, 0.1732, 0.7644], ["O", 0.3473, 0.502, 0.8625], ["O", 0.8343, 0.161, 0.9632], ["O", 0.4597, 0.441, 0.6072], ["O", 0.2996, 0.6678, 0.6063], ["O", 0.1365, 0.8252, 0.903], ["O", 0.4402, 0.8748, 0.8934], ["Al", 0.6982, 0.4833, 0.7674], ["O", 0.5438, 0.3638, 0.7481], ["O", 0.2398, 0.6867, 0.8645], ["O", 0.8787, 0.1056, 0.782], ["O", 0.4385, 0.2051, 0.6839], ["O", 0.662, 0.4971, 0.6982], ["Ta", 0.3572, 0.3459, 0.8709], ["O", 0.4306, 0.2914, 0.8356], ["Ta", 0.824, 0.5101, 0.6301], ["Ta", 0.4896, 0.3422, 0.7097], ["O", 0.4962, 0.9728, 0.6053], ["O", 0.5053, 0.0497, 0.9662], ["O", 0.8663, 0.6789, 0.606], ["O", 0.6588, 0.1205, 0.8158], ["O", 0.4126, 0.1113, 0.796], ["O", 0.1803, 0.9391, 0.7018], ["Ta", 0.6614, 0.0832, 0.6976], ["O", 0.1836, 0.1729, 0.8607], ["O", 0.7125, 0.6711, 0.8392], ["O", 0.8656, 0.8038, 0.6991], ["O", 0.9373, 0.6198, 0.8636], ["O", 0.0116, 0.9668, 0.608], ["Ta", 0.8419, 0.4596, 0.7073], ["O", 0.9126, 0.8672, 0.8065], ["O", 0.1399, 0.9013, 0.845], ["O", 0.4986, 0.8518, 0.6481], ["O", 0.3154, 0.975, 0.6506], ["O", 0.8232, 0.5141, 0.7422], ["O", 0.5553, 0.435, 0.8765], ["Al", 0.2083, 0.9556, 0.9283], ["Ta", 0.6881, 0.96, 0.6308], ["Ta", 0.2977, 0.3195, 0.6275], ["O", 0.8097, 0.4322, 0.6637], ["Al", 0.3486, 0.0224, 0.6848], ["O", 0.5612, 0.6711, 0.6822], ["Ta", 0.9856, 0.9899, 0.7758], ["Al", 0.176, 0.0164, 0.7332], ["O", 0.8082, 0.6395, 0.9623], ["Ta", 0.7449, 0.531, 0.9308], ["Al", 0.1141, 0.5611, 0.6883]]}, "definitions": "The barrier for holes is the channel's valence edge less the insulator's, and that for electrons is the insulator's conduction edge less the channel's. By our own rule, the glass's valence edge passes over one filled level for every 20 anions, which in oxides usually puts it 0.2 to 0.7 eV under the highest, and with nitrogen can put it further. Its conduction edge passes over up to as many empty levels that are spread over fewer than ten atoms.", "run_times": ["r²SCAN and HSE06 on the channel's crystal (4 atoms): 11 s on 16 vCPUs (Intel Xeon).", "melt, quench and vibrations of the glass with PET-MAD, 6 runs (105 atoms): 1,544 to 1,998 s each on 4 vCPUs (AMD EPYC, Intel Xeon).", "r²SCAN relaxation of the glass in the DFT code, 6 runs (105 atoms): 143 to 488 s each on 16 vCPUs (AMD EPYC).", "levels of the glass in the DFT code, once with HSE06 and twice with dielectric-dependent PBE0, 6 runs (105 atoms): 181 to 343 s each on 16 vCPUs (AMD EPYC).", "melt and quench of the insulator on the channel with PET-MAD, 10 runs (289 atoms): 685 to 1,797 s each on 16 vCPUs (AMD EPYC, Intel Xeon).", "r²SCAN relaxation of the stack in the DFT code, 10 runs (379 atoms): 431 to 645 s each on 16 vCPUs (AMD EPYC, Intel Xeon)."]}